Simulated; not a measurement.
{"formula": "Ba3Bi2O6", "space_group": "I4/mmm", "property": "Seebeck coefficient against doping and temperature", "of": {"carriers": "holes"}, "method": {"name": "Boltzmann equation at a constant relaxation time, on HSE06's bands with spin–orbit coupling, as our own script fitted them to its levels and r²SCAN's", "program": "The DFT code and BoltzTraP2 26.3.1", "known_error": "In our tests on 16 doped crystals with gaps under 1 eV in r²SCAN, it missed 66 measured coefficients by 20 μV/K in the median, and nine in ten by under 70. Our checks add no k-points between the lines that a note describes, so a value can occasionally be off by several times what they show, above all where many bands cross near an edge, as in a supercell."}, "notes": ["Each mass is that of one parabolic band with as many holes and the same conductivity or Seebeck coefficient. Those are of the holes alone, and count the undoped crystal's own among them.", "While one sign of carrier conducts, the coefficient depends on how the relaxation time changes with energy, and not on its length. The second set of values has scattering in proportion to the density of states, which in doped crystals missed measurements by more, nearly always falling short, and sometimes had the wrong sign.", "The highest power factor is sought among the dopings of 10¹⁷ to 10²¹ per cm³ that give the coefficient the carriers' own sign, and leave the Fermi level within 0.5 eV of the gap.", "Doping only moves the Fermi level in the static crystal's bands, which is crude at 10²¹ per cm³. Phonon drag and polarons are left out, and whether the crystal can be so doped or so heated isn't calculated."], "caution": "Some of these results are doubtful; see the notes after them.", "values": {"net_doping_per_cm3": [1e+18, 1e+19, 1e+20, 1e+21], "seebeck_coefficient_microvolt_per_K": {"300 K": [434, 236, 58, null], "600 K": [494, 295, 104, null], "900 K": [489, 330, 137, null]}, "seebeck_coefficient_with_scattering_by_density_of_states_microvolt_per_K": {"300 K": [430, 232, 52, null], "600 K": [486, 287, 93, null], "900 K": [507, 318, 122, null]}, "seebeck_coefficient_by_axis_microvolt_per_K": {"a": {"300 K": [434, 236, 58, null], "600 K": [494, 295, 104, null], "900 K": [489, 330, 137, null]}, "c": {"300 K": [null, null, null, null], "600 K": [null, null, null, null], "900 K": [null, null, null, null]}}, "conductivity_over_relaxation_time_1e18_per_ohm_m_s": {"300 K": [0.092, 0.91, 8.5, null], "600 K": [0.087, 0.87, 8.2, null], "900 K": [0.092, 0.83, 7.8, null]}, "conductivity_over_relaxation_time_by_axis_1e18_per_ohm_m_s": {"a": {"300 K": [0.14, 1.4, 13, null], "600 K": [0.13, 1.3, 12, null], "900 K": [0.14, 1.2, 12, null]}, "c": {"300 K": [null, null, null, null], "600 K": [null, null, null, null], "900 K": [null, null, null, null]}}, "undoped_seebeck_coefficient_microvolt_per_K": {"600 K": 381, "900 K": 272}, "undoped_seebeck_coefficient_with_scattering_by_density_of_states_microvolt_per_K": {"600 K": 834, "900 K": 569}, "undoped_seebeck_coefficient_by_axis_microvolt_per_K": {"a": {"600 K": 385, "900 K": 274}, "c": {"600 K": null, "900 K": null}}, "undoped_conductivity_over_relaxation_time_1e18_per_ohm_m_s": {"600 K": 0.00084, "900 K": 0.032}, "undoped_conductivity_over_relaxation_time_by_axis_1e18_per_ohm_m_s": {"a": {"600 K": 0.0013, "900 K": 0.048}, "c": {"600 K": null, "900 K": null}}, "undoped_carriers_of_each_sign_per_cm3": {"600 K": 7000000000000000.0, "900 K": 2.9e+17}, "fermi_level_below_the_valence_band_top_eV": {"300 K": [-0.08, -0.01, 0.12, null], "600 K": [-0.19, -0.07, 0.11, null], "900 K": [-0.32, -0.14, 0.09, null]}, "conductivity_mass_in_electron_masses": {"300 K": [0.31, 0.31, 0.33, null], "600 K": [0.32, 0.32, 0.34, null], "900 K": [0.34, 0.34, 0.36, null]}, "seebeck_mass_in_electron_masses": {"300 K": [0.63, 0.6, 0.43, null], "600 K": [0.5, 0.49, 0.41, null], "900 K": [0.44, 0.43, 0.39, null]}, "highest_power_factor_over_relaxation_time_1e10_W_per_m_K2_s": {"300 K": 5.7, "600 K": 11, "900 K": 15}, "doping_at_that_power_factor_per_cm3": {"300 K": 2e+19, "600 K": 4e+19, "900 K": 7e+19}, "seebeck_coefficient_at_that_power_factor_microvolt_per_K": {"300 K": 171, "600 K": 171, "900 K": 171}, "gap_of_these_bands_eV": 1.0}, "structure": {"cell": {"a": 4.569, "c": 20.377}, "sites": [["Ba", "2a", 0, 0, 0], ["Ba", "4e", 0, 0, 0.1808], ["Bi", "4e", 0, 0, 0.4067], ["O", "4e", 0, 0, 0.3041], ["O", "8g", 0, 0.5, 0.0927]], "relaxed_in": "r²SCAN", "starting_structure": "a calculated one, made by putting other elements into a structure from the Materials Project or the Crystallography Open Database and relaxing it with the learned potential PET-OMat"}, "ground_state": {"method": "r²SCAN", "program": "dft", "energy_above_hull_meV_per_atom": 42, "magnetic_order": "none"}, "notes_on_the_results": {"notes": ["The bands are r²SCAN's, corrected by a fit to HSE06's own levels at 37 k-points. Near the edges the fit misses a point that is left out of it by about 1 meV, on average.", "The bands have a gap of 1.00 eV, against a gap of 0.67 eV in r²SCAN with spin–orbit coupling.", "Within 0.3 eV of their top, the valence bands have maxima at the zone-boundary point k = (0.5, 0.5, 0) (one valley). Here k is in the reciprocal axes of the conventional cell. Valleys with a barrier of under 15 meV between them count as one. Where two bands cross, the interpolation can make the crossing look like a valley.", "The sums count the calculated bands' states within 1.2 eV of the band edges, with BoltzTraP2's limit on the Fermi function's argument (fd._FD_XMAX) set to 60. For the second set, our script finds the mean squared velocity at each energy in bins of 0.005 meV, on up to eight randomly shifted k-meshes.", "BoltzTraP2 interpolated the bands from 284 k-points that symmetry leaves distinct, and misses further points near the edges by about 1 meV. The crystal's lattice planes lie up to 10.2 Å apart, so each k-point near a band edge was put on a line of 12 across the zone, at right angles to those planes. As a check, the sums were repeated with lines of half as many, and with a Fourier series that is smoother from one line to the next, each time with other random shifts. That changes the given tables of Seebeck coefficients and conductivities by 1% or less, with a coefficient's size taken as at least 86 μV/K and at most 500. The values along an axis are null wherever it conducts under 2% as well as the best, since the fit's errors of a few meV can exceed the bands' own dispersion along it.", "The undoped crystal's own electrons and holes change the coefficient by 10 μV/K or more up to 10¹⁸ per cm³ at 900 K, and the second set's often at heavier doping and lower temperature too. Those values hang on the gap, and on giving electrons and holes the same relaxation time.", "The undoped values hang on the gap, and the coefficient above all on the assumption that electrons and holes have the same relaxation time. At 600 K they hold only for a perfect crystal, since a real one's defects can outnumber so few carriers. At 300 K so few carriers cross the gap that they aren't given.", "A Seebeck coefficient is also null where the Fermi level would lie over 0.5 eV beyond the gap, which wasn't calculated.", "The values without an axis are for grains of all orientations side by side. It can conduct under 5% as well along c as it does at best, so the coefficient there is of little use, and a few carriers of the other sign can set it.", "The remaining notes are on the crystal's structure and ground state.", "The crystal lies 42 meV per atom above another structure of this formula, one built by analogy with a form of Ba₃Sb₂O₆, in space group P-1.", "At its size, the gap in r²SCAN is typically 20 to 40% too narrow, by our tests, and can be under half the real one."]}, "run_times": {"this_property": ["r²SCAN+SOC single point with band energies, 5 runs (11 atoms, 100 k-points): from 9 s (bands at 6 k-points) to 25 s (bands at 104 k-points) on 16 vCPUs (AMD EPYC), summing to 82 s.", "Gaussian-process model of a hybrid's correction to the bands, 3 runs: 1 to 2 s each on 4 vCPUs (AMD EPYC), summing to 5 s.", "HSE06+SOC single point with band energies, 2 runs (11 atoms, 25 k-points, light settings): 70 s (bands at 13 k-points) and 84 s (bands at 18 k-points) on 16 vCPUs (AMD EPYC).", "r²SCAN+SOC single point with band energies (11 atoms, 100 k-points, bands at 103 k-points): 19 s on 16 vCPUs (AMD EPYC).", "BoltzTraP2, band interpolation and Boltzmann transport, 3 runs (11 atoms, 4 bands): from 6 s (284 irreducible k-points) to 8 s (214 irreducible k-points) on 4 vCPUs (AMD EPYC), summing to 20 s.", "BoltzTraP2, band interpolation and search for valleys (11 atoms, 4 bands, 187 irreducible k-points): 2 s on 4 vCPUs (AMD EPYC).", "Together these used 70 vCPU-minutes."]}}